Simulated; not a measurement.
{"formula": "Cu2SnV3(PO4)6", "space_group": "P1", "property": "effective masses", "method": {"name": "r²SCAN+U without spin–orbit coupling or phonons, as the bare bands' conductivity masses, averaged over each edge's carriers at 300 K", "program": "The DFT code and BoltzTraP2 26.3.1", "known_error": "Our tests don't cover masses that fail their checks, or that are from a gap under 0.1 eV."}, "notes": ["Carrier masses, by BoltzTraP2 on the DFT code's bands in r²SCAN+U without spin–orbit coupling, whose gap is 0.05 eV. They are averaged over the carriers in all of a band edge's valleys at 300 K, with one relaxation time. Below, k is in the reciprocal axes of the conventional cell. The figures in these notes are only a guide, and aren't given as values.", "Values are capped at 50 mₑ. A heavier mass is only rough, and the interpolation's noise can make it far too light.", "These masses can depend strongly on the U, and with the same U two codes differed by a quarter in one of our tests. Real carriers in such a crystal may hop as small polarons, which are left out.", "The remaining notes are on the crystal's structure and ground state.", "r²SCAN binds monovalent Cu in oxides too weakly against divalent Cu and the metal, by about 0.1 eV for each Cu atom in our test against measurement. So it makes Cu₂O unstable against CuO and Cu, though the real one is stable.", "r²SCAN+U can choose the wrong magnetic order, or give one to a crystal that really has none.", "With a U, an order of the d orbitals can distort a crystal far more than it really does."], "caution": "Some of these results are doubtful; see the notes after them.", "values": {"electron_mass_mₑ": null, "hole_mass_mₑ": null}, "structure": {"cell": {"a": 8.495, "b": 8.547, "c": 8.558, "alpha": 60.25, "beta": 60.85, "gamma": 60.32}, "sites": [["Cu", "1a", 0, 0, 0], ["Cu", "1a", 0.4649, 0.5187, 0.4024], ["Sn", "1a", 0.9018, 0.381, 0.2484], ["V", "1a", 0.0472, 0.6644, 0.5359], ["V", "1a", 0.4003, 0.8773, 0.744], ["V", "1a", 0.558, 0.1617, 0.024], ["P", "1a", 0.2265, 0.2691, 0.8479], ["P", "1a", 0.2351, 0.5584, 0.1439], ["P", "1a", 0.2364, 0.9752, 0.4257], ["P", "1a", 0.7159, 0.4855, 0.6423], ["P", "1a", 0.7204, 0.0622, 0.3549], ["P", "1a", 0.7252, 0.7754, 0.9245], ["O", "1a", 0.043, 0.3169, 0.0095], ["O", "1a", 0.0454, 0.5379, 0.195], ["O", "1a", 0.0472, 0.1345, 0.4059], ["O", "1a", 0.2167, 0.1016, 0.8306], ["O", "1a", 0.225, 0.7567, 0.983], ["O", "1a", 0.2299, 0.4352, 0.6599], ["O", "1a", 0.2397, 0.9474, 0.6167], ["O", "1a", 0.2423, 0.7836, 0.4436], ["O", "1a", 0.2437, 0.5718, 0.313], ["O", "1a", 0.4067, 0.2127, 0.8854], ["O", "1a", 0.4077, 0.0232, 0.2605], ["O", "1a", 0.4084, 0.3979, 0.0839], ["O", "1a", 0.534, 0.6425, 0.7027], ["O", "1a", 0.5421, 0.0213, 0.5073], ["O", "1a", 0.5492, 0.8338, 0.8728], ["O", "1a", 0.6967, 0.4751, 0.4742], ["O", "1a", 0.7007, 0.2594, 0.3395], ["O", "1a", 0.7093, 0.6065, 0.1138], ["O", "1a", 0.7243, 0.2942, 0.8052], ["O", "1a", 0.7256, 0.9362, 0.9556], ["O", "1a", 0.7378, 0.0823, 0.1551], ["O", "1a", 0.8962, 0.526, 0.579], ["O", "1a", 0.9062, 0.9087, 0.3853], ["O", "1a", 0.9086, 0.7182, 0.7685]], "relaxed_in": "r²SCAN+U (U = 1 eV on V)", "starting_structure": "a calculated one from the Materials Project"}, "ground_state": {"method": "r²SCAN+U", "program": "dft", "energy_above_hull_meV_per_atom": 29, "magnetic_order": "ferrimagnetic"}, "notes_on_the_results": {"notes": ["Electrons, whose edge lies at Γ: 4.59 mₑ at 8° from a, 29.0 at 21° from [1−1−1] and 41.3 at 16° from the normal to the ab plane, with a harmonic mean of 10.9. Their band comes within 0.02 eV of that edge at a point near k = (0.07, 0.09, 0.28), where the gap counts as direct. Their density-of-states mass, that of one band with both spins which would hold as many carriers as all their valleys do, is 7.20 mₑ. At the edge's own wavevector, the next band of its spin lies 0.28 eV higher. Among the states within 0.1 eV of the edge, that vertical distance falls to about 0.15 eV. The other spin's edge lies about 1.40 eV higher.", "Holes, whose edge lies at the zone-boundary point k = (0, 0, 0.5): 4.57 mₑ at 4° from [1−10], 27.9 at 3° from [111] and 79 at 21° from the normal to the ab plane, with a harmonic mean of 11.2. Their band comes within 0.02 eV of that edge at a point near k = (0.07, 0.09, 0.28), where the gap counts as direct. Their density-of-states mass, that of one band with both spins which would hold as many carriers as all their valleys do, is 6.57 mₑ. At the edge's own wavevector, the next band of its spin lies 0.11 eV lower. Among the states within 0.1 eV of the edge, that vertical distance falls to about 0.08 eV. The other spin's edge lies about 0.93 eV lower.", "With a gap under 0.1 eV the masses are unsure, since a slight error in the levels could close it, or change a light mass greatly.", "The remaining notes are on the crystal's structure and ground state.", "The crystal's relaxation moved far from the starting structure.", "The crystal's relaxation began in space group R3 with 36 atoms in the primitive cell, and didn't keep that symmetry.", "The ground state's band edges weren't searched for again with spin–orbit coupling, so its gap with that may be too wide.", "The crystal has moments on Cu, which has no U, and in our tests on such compounds so narrow a gap in r²SCAN+U was typically a seventh of HSE06's."]}, "run_times": {"this_property": ["r²SCAN+U single point with band energies, 5 runs (36 atoms, 6×6×6 k-mesh, spin-polarised): from 3.3 min (bands at 2 k-points) to 8.0 min (bands at 296 k-points) on 16 vCPUs (AMD EPYC), summing to 31 min.", "BoltzTraP2, band interpolation and Boltzmann transport (36 atoms, 5 bands, 327 irreducible k-points): 3 s on 4 vCPUs (AMD EPYC).", "Together these used 8.4 vCPU-hours."]}}